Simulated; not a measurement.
{"fragment": "NO", "formula": "NO", "face": "Al₃Ti(110)", "about": "Part of a network of reactions for the thermal atomic layer deposition of Al3Ti on itself. The slab was cut from the crystal at rev-vdW-DF2's lattice (a = 3.833, c = 8.610 Å), and is 8.1 Å thick, with its lowest 57% of atoms held and Al outermost. In rev-vdW-DF2 it had the lowest surface energy of 23 endings of 9 low-index faces that aren't polar, each in its smallest cell, at chemical potentials midway between those of the film's equilibria with its two neighbouring solids. In rev-vdW-DF2's tests of this slab with Cl, CO and an adatom, a finer k-mesh than the energies' moved an energy of adsorption by up to 0.03 eV (1.9%), a wider cell (where the site was the same) by 0.007 eV (0.5%), and more held layers by 0.07 eV (4.5%), where the percentages are of those energies' mean size.", "method": "Plane-wave PAW DFT. rev-vdW-DF2 made the structures and vibrations, from starts that learned potentials proposed, and r²SCAN+rVV10, optB88-vdW and RPBE are single points on those structures. optB88-vdW is close kin to rev-vdW-DF2, so their agreement shows little, and RPBE has no dispersion, so it binds large fragments too weakly. A star marks what is adsorbed. Each fragment is alone in its cell on a clean face, where a film that grows is crowded and rough. Energies are electronic, with no zero-point energy unless they say so. The slab is Al66Ti18, with its lowest 48 atoms held, in a cell of 1.40 nm² by 22.5 Å, with a dipole correction. Its k-mesh is 2×2 shifted for structures and 3×3 shifted for energies, which are extrapolated from a Gaussian smearing of 0.2 eV. Each energy had a search for lower electronic states. rev-vdW-DF2's also tested for a magnet, and the other methods have spin only where it found one. Free molecules and solids were relaxed in rev-vdW-DF2 too, in cells and meshes of their own, and each method has one cutoff for them and the slab. Atoms count as bonded within 1.22 times the sum of their covalent radii plus 0.1 Å, and hollows of different stacking aren't told apart. Wavenumbers are with the slab held still, so by the reduced mass the stretch of a bond to one of its atoms is too low, by up to about half where that atom is much the lighter.", "search": "The learned potential PET-MAD relaxed 40 starts, which were made by docking it at random sites. It then tried 16 changes to the lowest. Another learned potential relaxed 48 more starts. DFT relaxed 5 of the proposed structures.", "known_errors": ["Against 9 binding energies of H, O and small molecules on Ru, Rh and Ir, derived from measurements, the mean absolute error was 0.33 eV (29% of the mean size) in rev-vdW-DF2, 0.49 (43%) in r²SCAN+rVV10, 0.33 (29%) in optB88-vdW and 0.29 (25%) in RPBE. In rev-vdW-DF2, all of them were too strong. RPBE's error is mostly that of NH₃ and two alkanes, which it binds too weakly or not at all. In rev-vdW-DF2, 7 differences between them of over 0.2 eV (0.61 on average) were 25% off, and 100% had the right sign. So rev-vdW-DF2 missed our pass mark (0.2 eV and 25%, with differences under 50% off and 85% right in sign). Trends between faces are barely tested. No measured case had a halogen, a precursor or a large ligand, or was on Mo or a compound.", "A random 75 early fragments were searched again, about three times as hard and from another seed. In rev-vdW-DF2 that found a state over 0.1 eV lower (3% of a mean formation energy) in 6 of them, by at most 0.8 eV. The larger ones among them had had about 50 to 65 starts on PET-MAD, where later ones have 112."], "first_starts_that_became_something_else_on_PET-MAD": {"N* + O*": 16}, "adsorption_energy_eV": {"reaction": "NO(g) → NO*", "unpaired_electrons_in_the_gas": 1, "rev-vdW-DF2": -3.09, "r²SCAN+rVV10": -3.02, "optB88-vdW": -3.19, "RPBE": -2.03, "range": "1.16 eV, 41% of their mean size (0.17 eV without RPBE)", "signs": "agree"}, "formation_energy_eV": {"reaction": "NH3(g) + H2O(g) → NO* + 2.5 H2(g)", "rev-vdW-DF2": 1.13, "r²SCAN+rVV10": 1.44, "optB88-vdW": 0.91, "RPBE": 2.07, "range": "1.16 eV, 84% of their mean size (0.53 eV without RPBE)", "signs": "agree"}, "desorption": {"about": "Whole, by detailed balance with an ideal gas, assuming that every collision sticks with no barrier, on 15 sites a nm². It may react sooner. The adsorbate's atoms vibrate harmonically on a rigid slab, with imaginary modes and those under 50 cm⁻¹ raised to that, which understates the entropy of what is loosely bound.", "°C": [200, 300, 400], "rev-vdW-DF2_zero_point_change_on_adsorbing_eV": 0.05, "free_energy_of_adsorption_at_10_Pa_eV": {"rev-vdW-DF2": [-1.82, -1.56, -1.3], "r²SCAN+rVV10": [-1.75, -1.49, -1.23], "optB88-vdW": [-1.92, -1.66, -1.4], "RPBE": [-0.76, -0.5, -0.24]}, "log10_rate_constant_per_s": {"rev-vdW-DF2": [-15.2, -9.6, -5.6], "r²SCAN+rVV10": [-14.5, -9.0, -5.1], "optB88-vdW": [-16.3, -10.5, -6.4], "RPBE": [-3.9, -0.3, 2.3], "range": [12.4, 10.2, 8.7], "range_without_RPBE": [1.8, 1.5, 1.3]}}, "in_rev-vdW-DF2": {"bonded": "N to 2 Al and 1 Ti; O to 1 Al and 1 Ti", "bonds_to_the_slab_Å": {"N1–Al(s)": [1.9, 1.9], "N1–Ti(s)": [2.06], "O2–Al(s)": [1.88], "O2–Ti(s)": [2.09]}, "own_bonds_Å": {"N1–O2": 1.47}, "bader_charge_e": -2.32, "bader_charges_e": {"N1": -1.34, "O2": -0.98}, "work_function_eV": {"clean": 4.3, "with_it": 4.29}, "d_band_centre_of_the_bonded_atoms_when_clean_eV": 1.23, "largest_move_of_a_slab_atom_Å": 0.27, "wavenumbers_cm-1": "257 312 351 419 601 733", "poses_and_their_eV_above_it_on_the_structures_mesh": [["N to 2 Al and 1 Ti; O to 1 Al and 1 Ti", 0.0], ["N to 2 Al and 1 Ti; O to 2 Al", 0.12], ["N to 2 Al and 1 Ti; O to 1 Ti", 0.15], ["N to 3 Al and 1 Ti; O to 1 Al", 0.22], ["N to 2 Al and 1 Ti; O to 1 Al", 0.23]], "structure_Å": "N1 0.00 0.00 0.03; O2 0.79 -1.07 0.65; Ti(s) 1.59 -0.48 -1.18; Al(s) -1.27 -0.50 -1.29; Al(s) 0.34 1.87 0.18; Al(s) 0.33 -2.83 0.17"}, "run_times": ["a search for a fragment's poses with the learned potential PET-MAD (86 atoms): 170 s on 16 vCPUs (Intel Xeon).", "relaxations with a learned potential, and not DFT (86 atoms): 6 s on one shared H100.", "rev-vdW-DF2 relaxation of a slab, 6 runs (84 to 86 atoms): 22 to 236 s each on 16 vCPUs (AMD EPYC, Intel Xeon).", "rev-vdW-DF2 single point on a slab, with a search for lower electronic states, 3 runs (84 to 86 atoms): 23 to 340 s each on 16 vCPUs (AMD EPYC).", "r²SCAN+rVV10 single point on a slab, with a search for lower electronic states, 2 runs (84 to 86 atoms): 109 to 110 s each on 16 vCPUs (AMD EPYC).", "optB88-vdW single point on a slab, with a search for lower electronic states, 2 runs (84 to 86 atoms): 37 to 43 s each on 16 vCPUs (AMD EPYC, Intel Xeon).", "RPBE single point on a slab, with a search for lower electronic states, 2 runs (84 to 86 atoms): 31 to 35 s each on 16 vCPUs (AMD EPYC, Intel Xeon).", "rev-vdW-DF2 force constants of an adsorbate by finite differences in the DFT code (86 atoms): 309 s on 16 vCPUs (Intel Xeon)."]}